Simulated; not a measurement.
{"formula": "NaSi", "space_group": "C2/c", "property": "point defect", "of": {"defect": "Sb on Si's site", "site": ["Si", "8f", 0.0644, 0.1973, 0.6912]}, "method": {"name": "r²SCAN supercell at one k-point, searched from several starting structures in PBEsol, corrected for its size, and set against HSE06's band edges", "program": "VASP 6.6.1, with our DFT code for the band edges and the permittivity, and pydefect 0.10.1 for the correction"}, "notes": ["Charges from +1 to −1 were calculated, in a supercell of 48 atoms whose images lie 11.1 Å apart. There, at one mean-value k-point, away from Γ, VASP relaxed twelve defect structures with PBEsol, and then, with r²SCAN, the best at each charge that the defect held. A relaxation stops, often at its first step in the second functional, once it is predicted to gain under 4 meV more in the first or 8 meV in the second, and that gain is counted. One that runs out of steps may have up to 50 meV left. The size correction (after Kumagai and Oba) uses a static permittivity of 12.3 to 16.2 by axis. Of two sites it is on the one that is lowest at a charge of +1, by 0.11 eV in PBEsol. Its other charges were started only there, and on another site its levels may differ.", "Aligned by the mean electrostatic potential, HSE06's valence-band top lies 0.19 eV below r²SCAN's, and its conduction-band bottom 0.01 eV below r²SCAN's, whose gap is 1.50 eV with the supercell's settings. Unless it is said below, a deep level stays put while those edges move, so its depth changes by that edge's shift.", "The remaining notes are on the crystal's structure and ground state.", "The gap in r²SCAN is typically 20 to 30% too narrow, by our tests."], "caution": "Some of these results are doubtful; see the notes after them.", "structure": {"cell": {"a": 12.096, "b": 6.43, "c": 11.062, "beta": 118.26}, "sites": [["Na", "8f", 0.1348, 0.0907, 0.4563], ["Na", "8f", 0.1455, 0.3358, 0.1439], ["Si", "8f", 0.0644, 0.1973, 0.6912], ["Si", "8f", 0.0951, 0.4557, 0.8583]], "relaxed_in": "r²SCAN", "starting_structure": "a measured one from the Crystallography Open Database"}, "values": {"host_band_gap_eV": 1.68, "stable_charges": [1, 0, -1], "transition_levels": [{"charges": "+1/0", "above_valence_band_eV": 0.93, "below_conduction_band_eV": 0.75}, {"charges": "0/-1", "above_valence_band_eV": null, "below_conduction_band_eV": null}], "formation_energy_with_fermi_level_at_valence_band_top_eV": {"+1": 0.83, "0": 1.76, "-1": 3.22}, "formation_energy_with_fermi_level_in_mid_gap_eV": 1.67, "growth_for_these_energies": {"favours_the_defect": "most", "chemical_potentials_from_elements_at_0_K_eV": {"Sb": -1.89, "Si": 0.0}, "in_equilibrium_with": ["elemental Si", "solid Na₃Sb from the Materials Project"]}, "unpaired_electrons": {"+1": 0, "0": 1, "-1": 0}, "capture_of_a_carrier": {"charge_before": 0, "captures": "hole", "zero_phonon_line_eV": 0.93, "relaxation_energy_eV": 0.73, "mean_phonon_energy_meV": 18, "huang_rhys_factor": 40.5, "classical_barrier_to_nonradiative_capture_eV": 0.01, "emission_peak_if_radiative_eV": null, "emission_width_at_300_K_eV": null}}, "ground_state": {"method": "r²SCAN", "program": "our DFT code", "energy_above_hull_meV_per_atom": 0, "magnetic_order": "none"}, "notes_on_the_results": {"notes": ["At the level (+1/0) the electron is localised on and around one Si (one with 1 Sb and 2 Si neighbours), though it is at the point of spreading. Its energy is taken from the orbital that it fills, in the distorted cell with that orbital empty, since r²SCAN would spread it out, and moves with the conduction-band bottom from r²SCAN to HSE06. The level (0/−1) isn't settled, since if the localised electron comes out too deep, it comes out too near the conduction band. The crossing (+1/−1) doesn't depend on that, and lies 1.19 eV above the valence-band top.", "At a charge of +1, it has 3 Si at 2.63 to 2.68 Å and 1 Na at 3.04 Å, where Si had 3 Si at 2.38 to 2.46 Å and 1 Na at 2.86 Å. At a charge of −1, it has 2 Si at 2.67 to 2.82 Å and 4 Na at 3.07 to 3.17 Å, where Si had 3 Si at 2.38 to 2.46 Å and 4 Na at 2.86 to 3.28 Å (of which 1 Si is now 3.75 Å away), and lies 0.7 Å off the site. At a charge of 0 the defect has the localised electron. 37% of its orbital is on one Si, with 31% on one Sb nearby. The Si's 2 bonds to Si, of 2.39 Å, change by between −0.01 and +0.02 Å, and its bond to Sb, of 2.68 Å, lengthens by 0.56 Å. The Si moves 0.44 Å relative to those neighbours. A bond breaks between one Sb and one Si, which part from 2.68 to 3.25 Å.", "At a charge of 0 the defect can capture a hole from the valence-band top, which frees 0.93 eV. The atoms then move, by 4.5 amu^½ Å in mass-weighted distance, and give 0.73 eV to phonons, so the emission peaks at 0.19 eV. Of that relaxation, 0.10 eV is the correction for the cell's size, mostly for the ions' polarisation beyond it. The motion and its forces are only those within the cell. By the forces that set off that motion, the phonons' mean energy is 18 meV, and so the Huang–Rhys factor is 41. That makes the band 0.27 eV wide at half its height in the cold, and 0.47 eV at 300 K. The two states' parabolas cross 0.01 eV up, which is the classical barrier to capture without light. Any error in HSE06's gap passes into these energies. Stiff modes rule the phonons' mean energy, so the Huang–Rhys factor is a lower bound. By these energies so much of what the capture frees goes to phonons that it would hardly give light, so its peak and width are only for information. In our tests in GaN, this method's emission peaks were 0.15 to 0.9 eV too low.", "These numbers aren't settled, and are only for information. Counted from the valence-band top, the runs put the level (0/−1) at 1.46 eV.", "The charge 0 is stable by only 0.27 eV, which is within this method's error, so it may not be stable at all. Only the nearest neighbours are listed, so longer bonds may be left out."], "on_the_method": {"known_error": "Twenty donors' levels were 0.15 eV from measured ones on average, but the seven deeper than 0.1 eV were 0.4 off and the worst 1.4; formation energies were 0.5 eV off for Schottky and Frenkel pairs, nearly all in halides, and a like calculation of neutral oxygen vacancies was 0.8 eV off."}}, "run_times": {"this_property": ["Our DFT code, r²SCAN single point (16 atoms, 24 k-points): 5 s on 4 vCPUs (AMD EPYC).", "Our DFT code, HSE06 single point with band energies (16 atoms, 60 k-points, bands at 4 k-points): 2.6 min on 32 vCPUs (Intel Xeon).", "Our DFT code, r²SCAN single point with band energies (16 atoms, 60 k-points, bands at 4 k-points): 8 s on 4 vCPUs (AMD EPYC 9R45).", "Our DFT code, r²SCAN DFPT Γ-point phonons, permittivity and Born charges with their ground state (16 atoms, 48 k-points, further k-points of its own for the field's response): 78 s on 16 vCPUs (AMD EPYC).", "pydefect, finite-size charge corrections, 18 runs: 2 to 4 s each on 4 vCPUs, summing to 45 s.", "Its runs, timed or not, include those on the perfect crystal, and any on an element, but not those behind its hull of competing phases."]}}